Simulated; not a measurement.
{"material": "TiTe on 4H-SiC(0001)", "family": "contacts to silicon carbide", "design": {"semiconductor": "4H-SiC", "face": "(0001)", "contact": "TiTe"}, "name": "TiTe on 4H-SiC(0001)", "semiconductor": "4H-SiC", "semiconductor_face": "(0001)", "contact": "TiTe", "contact_structure": "relaxed from COD 1539681", "contact_space_group": "P6_3/mmc", "spin": "none, so any magnetic order is left out", "terminating_element": null, "segregated_element": null, "method": "Periodic cells of alternating semiconductor and contact, each with two interfaces and its own orientation of the contact, which takes the strain. The learned potential PET-MAD chose each cell's endings and arrangement. Our DFT code then relaxed all but the semiconductor's middle in r²SCAN (PAW, 480 eV). A barrier joins r²SCAN's Fermi level to the bulk's HSE06 band edges through the electrostatic potential in that middle, with spin–orbit coupling in the valence edge. It is the named face's, and the interface energy is the mean of that face's and the opposite one's. The interface energy is against the bulk semiconductor and the strained contact, whose strain energy is the learned potential's, at the chemical potentials given, which are in the middle of any range that is left free, and against the pure element for any added atoms. That with no reservoir has each cell at the potentials that favour it least, of those that the two crystals allow. A relaxation has settled once its forces are under 0.12 eV/Å and the next step promises under 0.03 eV, or once they are under 0.35 eV/Å and two steps have gained under 0.03 eV.", "check_against_measurements": {"summary": "This method failed its comparison with measurements on such contacts. Against 8 published barriers of cleanly laid or reacted contacts on bare 6H-SiC, it was 0.39 eV off (root mean square), and 0.18 eV too high on average. Seven more, on oxygen-covered 3C-SiC, were 0.71 eV too low. Over all 15, the difference between two contacts was 0.51 eV off, which is worse than the 0.41 eV of predicting none, and had the right sign in only 12 of 23 pairs that differ by 0.2 eV or more. Most compounds, and interface energies, are unchecked. The calculated gaps are 0.11 to 0.14 eV under the measured ones in Hara's thesis (Kyoto University). So these values are this method's, and aren't known to be a real contact's.", "properties": {}}, "notes": ["with one cell, the barrier is that of the arrangement found, and another search could give a different one", "on this polar face the barrier is rough, as the potential's slope in the semiconductor's middle is followed in a straight line to the face", "every interface is clean and at 0 K; the search lets the outer 3 to 4 Å of each crystal mix, which for a reactive metal can take up most or all of the contact, as that may be only 11 Å thick", "the search is short and can miss the lowest arrangement, and the barriers have no image lowering or band bending", "the k-mesh is shifted to leave out the zone's centre, so states at a band's very edge aren't sampled; a negative barrier means that the Fermi level lies in the band, and its size is rough", "VASP supplied the band edges' small steps from the k-mesh to the true extrema, and the spin–orbit shift", "the search could add or remove outer atoms, so the element that meets the contact needn't be the one that usually ends this face"], "electron_barrier_eV": 0.97, "hole_barrier_eV": 2.17, "hse06_band_gap_eV": 3.14, "interface_energy_J_per_m2": 1.5, "interface_energy_with_no_reservoir_J_per_m2": 1.67, "values_are": "means over the cells", "cells_without_a_result": 0, "barrier_standard_error_eV": 0.27, "barrier_standard_error_is": "from the 0.27 eV by which such a contact's cells usually scatter", "chemical_potentials_against_the_elements_eV": {"Si": -0.36, "C": -0.36, "Ti": -0.69, "Te": -0.69}, "cells": [{"contact_face": "(0001)", "contact_strains_percent": [-4.2, -4.2], "area_angstrom2": 32.8, "formula": "C36Si36Te14Ti13", "electron_barrier_eV": 0.97, "hole_barrier_eV": 2.17, "interface_energy_J_per_m2": 1.5, "rough_electron_barrier_at_the_opposite_face_eV": 0.6, "k_mesh": [6, 6, 1], "largest_force_eV_per_angstrom": 0.068, "relaxation_settled": true, "thickest_mixed_layer_angstrom": 0.0, "contact_atoms": 27, "contact_atoms_over_3.6_angstrom_from_the_semiconductors": 21, "structure_from_the_learned_potential": {"lattice_angstrom": [[6.152, 0.0, 0.0], [-3.076, 5.327, 0.0], [1.531, -0.885, 41.627]], "species": ["Te", "Te", "Te", "Ti", "Ti", "Ti", "Ti", "C", "C", "C", "C", "Si", "Si", "Si", "Si", "C", "C", "C", "C", "Si", "Si", "Si", "Si", "C", "C", "C", "C", "Si", "Si", "Si", "Si", "C", "C", "C", "C", "Si", "Si", "Si", "Si", "C", "C", "C", "C", "Si", "Si", "Si", "Si", "C", "C", "C", "C", "Si", "Si", "Si", "Si", "C", "C", "C", "C", "Si", "Si", "Si", "Si", "C", "C", "C", "C", "Si", "Si", "Si", "Si", "C", "C", "C", "C", "Si", "Si", "Si", "Si", "Te", "Te", "Te", "Te", "Te", "Ti", "Ti", "Ti", "Te", "Te", "Te", "Ti", "Ti", "Ti", "Te", "Te", "Te", "Ti", "Ti", "Ti"], "cartesian_positions_angstrom": [[3.081, 3.546, -14.429], [0.008, 1.774, -14.168], [3.08, -0.007, -14.139], [1.497, 0.874, -11.958], [4.626, 0.932, -11.962], [0.031, 3.517, -11.957], [3.077, 3.547, -11.798], [1.533, 2.657, -10.407], [-0.002, 0.005, -10.409], [-0.0, 5.327, -10.402], [-1.532, 2.661, -10.407], [-1.524, 4.444, -9.745], [1.526, 4.446, -9.745], [3.076, 1.759, -9.744], [0.0, 1.773, -9.736], [1.537, 4.437, -7.874], [3.074, 1.774, -7.874], [-1.539, 4.438, -7.875], [-0.0, 1.774, -7.868], [3.075, 3.55, -7.235], [1.537, 0.886, -7.23], [-0.001, 3.549, -7.231], [4.613, 0.886, -7.232], [0.0, 3.551, -5.352], [1.538, 0.887, -5.352], [3.076, 3.551, -5.355], [4.614, 0.887, -5.353], [1.538, 4.439, -4.718], [3.076, 1.775, -4.718], [-1.538, 4.438, -4.718], [-0.0, 1.775, -4.718], [1.538, 4.44, -2.836], [3.076, 1.776, -2.836], [-1.538, 4.44, -2.836], [0.0, 1.776, -2.836], [0.0, 0.0, -2.205], [-1.538, 2.664, -2.205], [3.076, 0.0, -2.205], [1.538, 2.664, -2.205], [0.0, 0.0, -0.312], [-1.538, 2.664, -0.312], [3.076, 0.0, -0.312], [1.538, 2.664, -0.312], [1.538, 4.44, 0.312], [3.076, 1.776, 0.312], [-1.538, 4.44, 0.312], [0.0, 1.776, 0.312], [1.538, 4.44, 2.199], [3.076, 1.776, 2.199], [-1.538, 4.44, 2.199], [0.0, 1.776, 2.199], [0.0, 3.552, 2.83], [1.538, 0.888, 2.83], [3.076, 3.552, 2.83], [4.614, 0.888, 2.83], [-0.002, 3.552, 4.725], [1.539, 0.889, 4.747], [3.079, 3.552, 4.726], [4.614, 0.892, 4.726], [1.538, 4.441, 5.33], [3.083, 1.782, 5.351], [-1.538, 4.432, 5.351], [-0.007, 1.782, 5.351], [1.539, 4.441, 7.209], [-1.537, 4.428, 7.259], [3.088, 1.784, 7.26], [-0.011, 1.784, 7.259], [3.069, 5.325, 7.845], [1.538, 2.673, 7.845], [0.007, 5.325, 7.845], [4.615, 2.666, 7.928], [1.538, 2.679, 9.72], [3.063, 5.322, 9.72], [0.013, 5.322, 9.72], [-1.538, 2.666, 10.016], [1.538, 4.441, 10.38], [-1.538, 4.53, 10.419], [0.077, 1.734, 10.423], [3.001, 1.734, 10.421], [1.541, 0.891, 12.469], [1.543, 4.442, 12.838], [0.509, 2.66, 16.315], [3.585, 0.887, 16.316], [3.588, 4.437, 16.317], [2.561, 2.661, 18.1], [5.632, 0.886, 18.101], [-0.516, 4.432, 18.101], [1.536, 0.884, 19.985], [4.612, 2.66, 19.992], [1.536, 4.436, 19.985], [2.552, 2.66, 21.84], [-0.509, 4.444, 21.84], [5.641, 0.876, 21.839], [0.493, 2.658, 23.676], [3.598, 4.421, 23.676], [3.596, 0.902, 23.677], [2.488, 2.668, 25.52], [-0.471, 4.498, 25.521], [5.671, 0.817, 25.524]]}, "structure_relaxed_in_r2scan": {"lattice_angstrom": [[6.152, 0.0, 0.0], [-3.076, 5.327, 0.0], [1.533, -0.887, 41.673]], "species": ["Te", "Te", "Te", "Ti", "Ti", "Ti", "Ti", "C", "C", "C", "C", "Si", "Si", "Si", "Si", "C", "C", "C", "C", "Si", "Si", "Si", "Si", "C", "C", "C", "C", "Si", "Si", "Si", "Si", "C", "C", "C", "C", "Si", "Si", "Si", "Si", "C", "C", "C", "C", "Si", "Si", "Si", "Si", "C", "C", "C", "C", "Si", "Si", "Si", "Si", "C", "C", "C", "C", "Si", "Si", "Si", "Si", "C", "C", "C", "C", "Si", "Si", "Si", "Si", "C", "C", "C", "C", "Si", "Si", "Si", "Si", "Te", "Te", "Te", "Te", "Te", "Ti", "Ti", "Ti", "Te", "Te", "Te", "Ti", "Ti", "Ti", "Te", "Te", "Te", "Ti", "Ti", "Ti"], "cartesian_positions_angstrom": [[3.081, 3.548, -14.476], [0.004, 1.774, -14.126], [3.08, -0.006, -14.112], [1.496, 0.873, -11.917], [4.623, 0.936, -11.916], [0.028, 3.52, -11.909], [3.079, 3.55, -11.796], [1.537, 2.657, -10.387], [-0.006, 0.004, -10.387], [0.0, 5.327, -10.405], [-1.531, 2.666, -10.384], [-1.528, 4.446, -9.757], [1.527, 4.444, -9.758], [3.077, 1.764, -9.757], [0.001, 1.775, -9.752], [1.537, 4.439, -7.875], [3.076, 1.775, -7.874], [-1.537, 4.44, -7.874], [0.0, 1.775, -7.868], [3.076, 3.551, -7.246], [1.537, 0.889, -7.24], [-0.0, 3.55, -7.241], [4.615, 0.888, -7.241], [0.0, 3.552, -5.35], [1.539, 0.888, -5.349], [3.076, 3.551, -5.353], [4.613, 0.887, -5.35], [1.538, 4.439, -4.722], [3.076, 1.776, -4.722], [-1.538, 4.439, -4.722], [-0.0, 1.776, -4.722], [1.538, 4.44, -2.836], [3.076, 1.776, -2.836], [-1.538, 4.44, -2.836], [0.0, 1.776, -2.836], [0.0, 0.0, -2.205], [-1.538, 2.664, -2.205], [3.076, 0.0, -2.205], [1.538, 2.664, -2.205], [0.0, 0.0, -0.312], [-1.538, 2.664, -0.312], [3.076, 0.0, -0.312], [1.538, 2.664, -0.312], [1.538, 4.44, 0.312], [3.076, 1.776, 0.312], [-1.538, 4.44, 0.312], [0.0, 1.776, 0.312], [1.538, 4.44, 2.199], [3.076, 1.776, 2.199], [-1.538, 4.44, 2.199], [0.0, 1.776, 2.199], [0.0, 3.552, 2.83], [1.538, 0.888, 2.83], [3.076, 3.552, 2.83], [4.614, 0.888, 2.83], [-0.002, 3.551, 4.718], [1.538, 0.888, 4.739], [3.078, 3.551, 4.718], [4.614, 0.89, 4.718], [1.538, 4.44, 5.331], [3.084, 1.78, 5.352], [-1.538, 4.43, 5.352], [-0.008, 1.78, 5.352], [1.538, 4.44, 7.198], [-1.538, 4.428, 7.248], [3.086, 1.782, 7.248], [-0.01, 1.782, 7.248], [3.066, 5.322, 7.847], [1.538, 2.674, 7.846], [0.009, 5.322, 7.847], [4.614, 2.664, 7.924], [1.538, 2.68, 9.71], [3.061, 5.319, 9.71], [0.014, 5.319, 9.71], [-1.538, 2.664, 9.992], [1.538, 4.439, 10.388], [-1.538, 4.524, 10.411], [0.074, 1.733, 10.41], [3.002, 1.733, 10.411], [1.537, 0.888, 12.463], [1.539, 4.438, 12.854], [0.512, 2.658, 16.345], [3.586, 0.888, 16.344], [3.59, 4.438, 16.345], [2.567, 2.662, 18.121], [5.633, 0.887, 18.121], [-0.514, 4.431, 18.119], [1.538, 0.885, 20.017], [4.613, 2.662, 20.027], [1.537, 4.438, 20.017], [2.541, 2.663, 21.865], [-0.504, 4.451, 21.866], [5.649, 0.868, 21.866], [0.489, 2.661, 23.713], [3.602, 4.419, 23.714], [3.598, 0.907, 23.715], [2.477, 2.674, 25.563], [-0.462, 4.514, 25.565], [5.676, 0.805, 25.564]]}}], "notes_on_the_results": {"notes": ["the search could add or remove atoms at the chemical potentials given, as if from a reservoir, and the interface energy includes what that gained; had the two crystals been their only source, with pure elements left over, the same cells would give 1.67 J/m², or less if those elements reacted in turn"]}, "run_times": ["structure search with the learned potential PET-MAD (99 atoms): 344 s on 16 vCPUs (Intel Xeon).", "r²SCAN relaxation in our DFT code (99 atoms): 204 s on 16 vCPUs (AMD EPYC).", "r²SCAN single point in our DFT code (99 atoms): 208 s on 16 vCPUs (AMD EPYC)."]}